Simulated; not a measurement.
{"formula": "C8H3ClN3OS4", "space_group": "Pna2_1", "property": "electric field gradients and quadrupole couplings", "method": {"name": "r²SCAN+rVV10", "program": "dft", "known_error": "In our tests on 74 crystals, none a known magnet or with a U, 83 quadrupole couplings lay typically 10% from the measured ones, but small ones can be far off, and in four salts with nearly degenerate d orbitals Fe's Mössbauer splittings were mostly 1.6 to 3 times too large."}, "notes": ["The gradients are for atoms at rest. Vzz is the tensor's principal value of largest size. A coupling is the size of eQVzz/h, for the isotope's tabulated quadrupole moment Q (Stone, IAEA, INDC(NDS)-0833, 2021). A site's number counts its element's sites in the structure's order.", "The gradients are those of the magnetic state, whose order, uneven filling of the orbitals or slight distortion can give a site a gradient or an asymmetry that the structure's symmetry forbids. Where it makes a site's atoms differ, the largest is given. An NQR line leaves out the hyperfine field of that order, which would split it.", "Our tests had no ²H, and no ¹⁴N in a molecule. Where water or a CH₃, NH₃ or NH₄ group turns, a measured coupling is an average, and can be far smaller.", "The remaining notes are on the crystal's structure and ground state.", "Without a U, r²SCAN+rVV10 can turn an insulating salt or complex with moments into a metal."], "caution": "Some of these results are doubtful; see the notes after them.", "structure": {"cell": {"a": 9.129, "b": 23.271, "c": 5.256}, "sites": [["C", "4a", 0.1093, 0.1681, 0], ["C", "4a", 0.1337, 0.1102, 0.0455], ["C", "4a", 0.1809, 0.2118, 0.1482], ["C", "4a", 0.1767, 0.4005, 0.1964], ["C", "4a", 0.1969, 0.6356, 0.893], ["C", "4a", 0.2189, 0.6969, 0.854], ["C", "4a", 0.2309, 0.0941, 0.2361], ["C", "4a", 0.2346, 0.8802, 0.9042], ["H", "4a", 0.1264, 0.9002, 0.8954], ["H", "4a", 0.2238, 0.8335, 0.8894], ["H", "4a", 0.2135, 0.391, 0.5854], ["O", "4a", 0.1581, 0.7344, 0.9875], ["N", "4a", 0.106, 0.4163, 0.028], ["N", "4a", 0.1097, 0.6169, 0.0786], ["N", "4a", 0.1506, 0.2661, 0.094], ["S", "4a", 0.0075, 0.8068, 0.2719], ["S", "4a", 0.0378, 0.2783, 0.8664], ["S", "4a", 0.0924, 0.5482, 0.1053], ["S", "4a", 0.228, 0.5236, 0.8017], ["Cl", "4a", 0.0418, 0.0585, 0.8716]], "relaxed_in": "r²SCAN+rVV10", "starting_structure": "a measured one from the Crystallography Open Database"}, "values": {"sites": {"C1": {"Vzz_1e21_V_per_m2": -1.92, "asymmetry": 0.38}, "C2": {"Vzz_1e21_V_per_m2": 3.44, "asymmetry": 0.03}, "C3": {"Vzz_1e21_V_per_m2": -1.66, "asymmetry": 0.27}, "C4": {"Vzz_1e21_V_per_m2": -4.2, "asymmetry": 0.03}, "C5": {"Vzz_1e21_V_per_m2": -1.58, "asymmetry": 0.19}, "C6": {"Vzz_1e21_V_per_m2": 2.47, "asymmetry": 0.34}, "C7": {"Vzz_1e21_V_per_m2": -2.05, "asymmetry": 0.23}, "C8": {"Vzz_1e21_V_per_m2": 2.14, "asymmetry": 0.32}, "H1": {"Vzz_1e21_V_per_m2": 2.77, "asymmetry": 0.05, "isotope": "2H", "quadrupole_coupling_size_MHz": 0.192, "highest_NQR_line_MHz": 0.146}, "H2": {"Vzz_1e21_V_per_m2": 2.56, "asymmetry": 0.03, "isotope": "2H", "quadrupole_coupling_size_MHz": 0.177, "highest_NQR_line_MHz": 0.134}, "H3": {"Vzz_1e21_V_per_m2": 2.69, "asymmetry": 0.05, "isotope": "2H", "quadrupole_coupling_size_MHz": 0.186, "highest_NQR_line_MHz": 0.142}, "O": {"Vzz_1e21_V_per_m2": -14.6, "asymmetry": 0.37, "isotope": "17O", "quadrupole_coupling_size_MHz": 9.05, "highest_NQR_line_MHz": 2.65}, "N1": {"Vzz_1e21_V_per_m2": -7.4, "asymmetry": 0.02, "isotope": "14N", "quadrupole_coupling_size_MHz": 3.66, "highest_NQR_line_MHz": 2.76}, "N2": {"Vzz_1e21_V_per_m2": -6.84, "asymmetry": 0.67, "isotope": "14N", "quadrupole_coupling_size_MHz": 3.38, "highest_NQR_line_MHz": 3.1}, "N3": {"Vzz_1e21_V_per_m2": -7.61, "asymmetry": 0.19, "isotope": "14N", "quadrupole_coupling_size_MHz": 3.76, "highest_NQR_line_MHz": 3.0}, "S1": {"Vzz_1e21_V_per_m2": 16.8, "asymmetry": 0.85, "isotope": "33S", "quadrupole_coupling_size_MHz": 28.2, "highest_NQR_line_MHz": 15.7}, "S2": {"Vzz_1e21_V_per_m2": 23.3, "asymmetry": 0.7, "isotope": "33S", "quadrupole_coupling_size_MHz": 39.1, "highest_NQR_line_MHz": 21.1}, "S3": {"Vzz_1e21_V_per_m2": 25.0, "asymmetry": 0.82, "isotope": "33S", "quadrupole_coupling_size_MHz": 42.0, "highest_NQR_line_MHz": 23.2}, "S4": {"Vzz_1e21_V_per_m2": -18.0, "asymmetry": 0.95, "isotope": "33S", "quadrupole_coupling_size_MHz": 30.2, "highest_NQR_line_MHz": 17.2}, "Cl": {"Vzz_1e21_V_per_m2": 35.2, "asymmetry": 0.06, "Vzz_axis": "towards a neighbouring C", "isotope": "35Cl", "quadrupole_coupling_size_MHz": 69.6, "highest_NQR_line_MHz": 34.8}}}, "ground_state": {"method": "r²SCAN+rVV10", "program": "dft", "energy_above_hull_meV_per_atom": 352, "magnetic_order": "ferromagnetic", "kind_of_order_is_decided_in_this_method": false}, "notes_on_the_results": {"notes": ["Among the atoms of Cl, Vzz lies along 4 different directions.", "By Löwdin's projections, Cl's p orbital along the axis of Vzz holds 1.27 electrons, and the two across it 1.93 each on average. These counts move charge from anions to cations, so they compare only between sites with like neighbours, and to about 0.03 electron. In our tests such counts followed large changes of a gradient, but not always those of about 10%.", "At C1, C2, C3, C4, C5, C6, C7, C8, H1, H2, H3, O, N1, N2, N3, S1, S2, S3 and S4, a coarser mesh of k-points may change the gradient by up to a quarter, or by 0.04 × 10²¹ V/m² where it is small.", "Where the asymmetry is near 1, Vzz's sign and axis say little.", "The remaining notes are on the crystal's structure and ground state.", "Its volume ends 6% smaller than in the measured structure from which it began. The calculation leaves out thermal and zero-point expansion.", "The magnetic order is undecided, since a rougher run with opposed spins, which are slight within the atomic spheres, ended near or below parallel spins and wasn't followed up. DFT often gives a metal weak moments that the real one lacks, so this one's may not be real."]}, "run_times": {"this_property": ["r²SCAN+rVV10 single point with electric field gradients, 2 runs (80 atoms, spin-polarised): 9.2 min (48 k-points) and 16 min (100 k-points) on 16 vCPUs (Intel Xeon).", "r²SCAN+rVV10 single point (80 atoms, 100 k-points, spin-polarised): 16 min on 16 vCPUs (Intel Xeon).", "Together these used 11 vCPU-hours."]}}